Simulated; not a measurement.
{"formula": "Ca3Rh2Zn3", "space_group": "Cmcm", "property": "relaxed structure and formation energy", "method": {"name": "r²SCAN", "program": "dft", "known_error": "On alloys and other crystals with few anions or none in our tests, it missed measured formation enthalpies by 0.05 eV per atom and volumes by 1.5% on average. Its competing phases and elements may have used any of our builds. Put on one zero, their energies agreed within 0.13 meV per atom in nine of ten, but about one magnetic run in fifty ended in another state."}, "notes": ["The hull is built from a list of measured and predicted phases of these elements, in the same method. Most of those were relaxed by a learned potential and then loosely by DFT, which in a few left the potential's cell as it was.", "In our tests the cohesive energies of 22 transition metals missed by 0.4 eV per atom on average, and a compound carries its elements' errors in proportion.", "The states at the Fermi level are averaged over about 0.1 eV.", "A label such as Ca1 counts that element's sites, in the structure's order.", "The formation energy is relative to fcc Ca, fcc Rh and hcp Zn."], "values": {"formation_energy_eV_per_atom": -0.448, "energy_above_hull_meV_per_atom": 14, "cohesive_energy_eV_per_atom": 3.14, "band_gap_eV": 0.0, "states_at_fermi_level_per_eV_per_atom": 0.45, "unenhanced_sommerfeld_coefficient_mJ_per_K2_per_mol_of_atoms": 1.06, "density_g_per_cm3": 5.15, "volume_Å3_per_atom": 21.05, "magnetic_order": "none", "dimensions_of_bonding": 3, "is_polar": false, "nearest_neighbours_Å": {"Rh–Zn": 2.47, "Ca–Zn": 2.96, "Ca–Rh": 3.02}, "neighbours": {"Ca1": "5 Zn (2 at 2.96, 2 at 3.15 and 1 at 3.18 Å), 4 Rh at 3.28 Å and 6 Ca (2 at 3.74 and 4 at 3.76 Å)", "Ca2": "4 Rh (2 at 3.02, 1 at 3.09 and 1 at 3.29 Å), 7 Zn at 3.07 to 3.28 Å and 4 Ca (1 at 3.54, 1 at 3.74 and 2 at 3.76 Å)", "Rh": "4 Zn (1 at 2.47, 2 at 2.52 and 1 at 2.60 Å) and 6 Ca at 3.02 to 3.29 Å", "Zn1": "2 Rh at 2.47 Å (130° apart) and 7 Ca (2 at 2.96, 1 at 3.18 and 4 at 3.26 Å)", "Zn2": "3 Rh (2 at 2.52 and 1 at 2.60 Å), 1 Zn at 2.94 Å and 6 Ca at 3.07 to 3.28 Å"}, "shortest_distances_of_other_pairs_Å": {"Rh–Rh": 3.75}, "lowest_mixture_of_other_formulas": [{"formula": "Ca3Rh2Zn2", "space_group": "Pbcm", "share_of_atoms": 0.438, "formation_energy_eV_per_atom": -0.463, "structure_is_from": "Alexandria"}, {"formula": "Ca2RhZn3", "space_group": "P6_3/mmc", "share_of_atoms": 0.375, "formation_energy_eV_per_atom": -0.438, "structure_is_by_analogy": true}, {"formula": "CaRhZn", "space_group": "Imma", "share_of_atoms": 0.188, "formation_energy_eV_per_atom": -0.511, "structure_is_from": "Alexandria"}], "energy_above_that_mixture_meV_per_atom": 14}, "structure": {"cell": {"a": 4.382, "b": 10.343, "c": 14.861}, "sites": [["Ca", "4c", 0, 0.1217, 0.25], ["Ca", "8f", 0, 0.4151, 0.1033], ["Rh", "8f", 0, 0.2863, 0.5991], ["Zn", "4c", 0, 0.8139, 0.25], ["Zn", "8f", 0, 0.1311, 0.0381]], "relaxed_in": "r²SCAN", "before_relaxation": {"source": "a calculated one from the Alexandria database", "space_group": "Cmcm", "cell": {"a": 4.407, "b": 10.393, "c": 15.047}, "sites": [["Ca", "4c", 0, 0.1233, 0.25], ["Ca", "8f", 0, 0.4148, 0.1035], ["Rh", "8f", 0, 0.2871, 0.6001], ["Zn", "4c", 0, 0.8178, 0.25], ["Zn", "8f", 0, 0.1292, 0.0376]]}}, "notes_on_the_results": {"notes": ["DFT reaches this structure both by itself and after a learned potential has taken the relaxation's first steps. No distortion of lower symmetry was looked for, except any that an order of spins or orbitals brings, so the crystal may be unstable against one.", "Another structure of this formula, one from Alexandria in space group Pnma, lies 10 meV per atom below the crystal. That structure has a formation energy of −0.458 eV per atom and 21.3 Å³ per atom, and is listed with 32 atoms in its primitive cell. On its own mesh of k-points, that structure's gap is zero in r²SCAN.", "No lower state came from starting with parallel or opposed spins."]}, "run_times": {"relaxation_and_ground_state": ["The learned potential PET-MAD, first guess at the structure, which DFT may not use (16 atoms): 15 s on 4 vCPUs (AMD EPYC).", "r²SCAN single point, 3 runs (16 atoms): from 36 s (120 k-points, light settings) to 45 s (30 k-points, spin-polarised) on 4 vCPUs (Intel Xeon), summing to 2.0 min.", "r²SCAN single point, 9 runs: from 13 s (16 atoms, 288 k-points) to 65 s (32 atoms, 60 k-points, spin-polarised, light settings) on 16 vCPUs, summing to 3.4 min.", "r²SCAN relaxation, 2 runs (16 atoms): 23 s (48 k-points, 4 steps) and 31 s (120 k-points, 8 steps) on 16 vCPUs (Intel Xeon).", "r²SCAN single point with band energies (16 atoms, 160 k-points, bands at 147 k-points): 24 s on 16 vCPUs (AMD EPYC).", "Together these used 85 vCPU-minutes."]}}